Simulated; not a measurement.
{"material": "amorphous Si₆₂Ba₃₃Sr₅ oxynitride with 35% N", "family": "silicate glasses and oxynitrides", "design": {"base": "Si", "second": "Ba", "second_percent": 33, "third": "Sr", "third_percent": 5, "fourth": null, "fourth_percent": 0, "nitrogen": 35}, "nominal_atomic_percent": {"Ba": 13.87, "N": 20.29, "O": 37.67, "Si": 26.06, "Sr": 2.1}, "method": "One cell of this glass, which learned potentials quenched from the melt and DFT then relaxed. One cell's values scatter about the glass's. Springs kept the hot anions from pairing. So fast a quench leaves more disorder than a real glass has, and the composition may really crystallise or unmix. VASP then calculated the cells in r²SCAN+rVV10 at one k-point, without spin. A cell counts as relaxed if no force is over 0.15 eV/Å. A learned potential proposes how the ions follow a strain or a field, and directions in which it slides are pinned. That can leave one cell's modulus a fifth too high. The moduli are Voigt's averages, an upper bound. Neighbours are counted within 1.32 times the cation's usual distance to its three nearest anions, and their means are over the cations. The mean bond length averages each kind of bond's median. The formation energy is from the elements' crystals and molecules, whose runs had their own cutoff and k-meshes, with no correction. The electrons' responses are plain r²SCAN's. The spectrum is of independent electrons on a finer mesh, with the empty bands raised by HSE06's shift. Tauc's line is fitted where α is 30,000 to 200,000 per cm, and no gap is given where it ends well below the cells' lowest transitions. The index is at 633 nm, from ε∞ in a finite field, with that spectrum's dispersion.", "check_against_measurements": {"summary": "Against measurements on dense films and bulk glasses of oxides and oxynitrides, this method's mean error, and its root-mean-square error in a change, were: density 1% low and 5% (45 cases); Young's modulus 18% low and 21% (29 cases); index 1% high and 3% (34 cases); dielectric constant κ 3% low and 37% (76 cases); Tauc gap 13% low and 23% (31 cases, and 1 with no value). Over amorphous materials of all sorts, they were 1% high and 2% for 50 bond lengths, and 1% high and 13% for 53 coordination numbers. No formation energy or thermal conductivity was compared.", "properties": {"density": {"bar": "met", "least_change_taken_as_resolved": "12%"}, "Young's modulus": {"bar": "missed, with an error in a change of 21% (23% among films), against a bar of 11% and 64% for predicting no change", "least_change_taken_as_resolved": "26%"}, "refractive index": {"bar": "missed, with an error in a change of 4.1% among films, against a bar of 3.5% and 19% for predicting no change", "least_change_taken_as_resolved": "7%"}, "dielectric constant κ": {"bar": "missed, with an error in a change of 37% (45% among films), against a bar of 15% and 90% for predicting no change", "least_change_taken_as_resolved": "57%"}, "Tauc gap": {"bar": "missed, with an error in a change of 23%, against a bar of 9% and 39% for predicting no change", "least_change_taken_as_resolved": "26%"}, "mean bond length": {"bar": "missed, with an error in a change of 2.7% among films, against a bar of 2% and 22% for predicting no change", "least_change_taken_as_resolved": "4%"}, "mean coordination number": {"bar": "missed, with an error in a change of 13% (15% among films), against a bar of 10% and 69% for predicting no change", "least_change_taken_as_resolved": "17%"}}}, "atoms_in_the_cell": {"Ba": 14, "N": 20, "O": 38, "Si": 26, "Sr": 2}, "density_g_per_cm3": 3.989, "youngs_modulus_gpa": 82.321, "mean_coordination": 5.31, "mean_bond_length_angstrom": 2.271, "formation_energy_ev_per_atom": -2.465, "static_dielectric_constant": 9.611, "refractive_index": 1.784, "tauc_gap_ev": 4.596, "bulk_modulus_gpa": 62.539, "shear_modulus_gpa": 32.141, "electronic_dielectric_constant": 3.103, "hse06_gap_between_levels_at_gamma_ev": 3.522, "failures": [], "structure_from_the_learned_potential": {"cubic_cell_side_angstrom": 11.592, "positions_angstrom": {"Ba": [[1.399, 10.447, 3.133], [1.815, 5.116, 9.705], [11.12, 7.686, 7.275], [7.506, 4.072, 3.291], [4.131, 8.806, 10.597], [5.026, 9.673, 6.332], [10.347, 1.81, 7.982], [9.405, 10.526, 5.741], [7.164, 5.387, 10.618], [8.6, 7.813, 2.391], [2.395, 1.876, 6.305], [10.262, 3.976, 1.173], [2.218, 6.517, 1.916], [4.549, 0.579, 3.551]], "N": [[2.386, 8.808, 7.106], [7.166, 5.945, 7.045], [4.597, 7.096, 6.898], [10.894, 3.371, 4.075], [5.784, 3.109, 0.434], [5.82, 2.565, 8.735], [6.475, 9.399, 1.242], [8.469, 3.695, 8.353], [2.017, 4.132, 4.857], [7.678, 0.884, 8.312], [11.578, 10.918, 0.695], [1.722, 1.714, 0.105], [5.393, 11.314, 8.772], [9.128, 5.113, 5.752], [1.187, 3.908, 2.053], [1.201, 1.614, 3.85], [7.5, 10.052, 10.351], [10.297, 0.422, 3.129], [5.383, 1.195, 6.245], [6.311, 7.612, 9.19]], "O": [[5.844, 9.86, 3.905], [11.584, 5.908, 5.171], [4.715, 5.028, 2.228], [4.622, 6.639, 0.205], [3.28, 3.199, 8.713], [3.607, 2.497, 1.978], [0.233, 0.603, 9.806], [9.023, 7.804, 9.454], [3.179, 4.02, 0.241], [4.714, 3.823, 6.58], [7.595, 9.717, 7.954], [9.825, 5.647, 3.189], [10.697, 1.183, 5.708], [2.782, 10.971, 5.446], [0.938, 9.725, 10.007], [1.427, 11.231, 7.709], [0.356, 9.824, 5.568], [5.202, 5.195, 8.775], [8.917, 7.929, 5.714], [8.151, 2.335, 1.607], [11.311, 6.574, 9.691], [1.499, 8.629, 0.771], [10.523, 1.458, 0.451], [8.809, 10.892, 1.064], [7.223, 3.298, 6.001], [9.441, 6.203, 0.001], [3.917, 10.047, 2.116], [6.578, 0.5, 0.304], [7.922, 2.446, 10.611], [5.368, 3.02, 4.197], [6.965, 6.104, 1.495], [2.954, 7.1, 9.101], [1.967, 6.078, 6.9], [2.421, 6.782, 4.381], [4.972, 7.607, 2.656], [10.582, 10.438, 8.206], [7.093, 6.503, 4.365], [10.59, 8.523, 11.46]], "Si": [[7.528, 2.489, 9.027], [7.31, 10.557, 0.411], [7.075, 10.968, 8.973], [5.318, 9.299, 2.476], [3.011, 7.334, 7.493], [8.037, 4.441, 6.917], [1.639, 5.698, 5.288], [5.879, 1.048, 7.833], [4.5, 3.705, 1.246], [10.137, 7.211, 10.562], [5.416, 6.459, 1.564], [10.149, 0.145, 1.496], [5.8, 6.574, 7.943], [10.371, 4.952, 4.551], [8.057, 6.578, 5.649], [1.084, 3.326, 3.687], [1.729, 10.131, 6.389], [11.08, 1.543, 4.163], [7.621, 8.632, 9.278], [0.354, 0.813, 11.45], [2.177, 2.92, 1.156], [5.698, 2.768, 5.727], [0.369, 10.793, 8.898], [4.702, 3.759, 8.227], [0.374, 9.402, 11.548], [7.117, 2.077, 0.437]], "Sr": [[4.116, 1.543, 10.516], [4.69, 5.79, 4.778]]}}, "structure_relaxed_by_dft": {"cubic_cell_side_angstrom": 11.565, "positions_angstrom": {"Ba": [[1.397, 10.422, 3.105], [1.964, 5.206, 9.795], [11.102, 7.662, 7.272], [7.467, 4.097, 3.259], [4.144, 8.875, 10.623], [5.004, 9.668, 6.311], [10.359, 1.859, 7.927], [9.363, 10.516, 5.701], [7.133, 5.368, 10.582], [8.568, 7.801, 2.371], [2.367, 1.882, 6.291], [10.25, 3.966, 1.158], [2.17, 6.497, 1.953], [4.514, 0.583, 3.555]], "N": [[2.362, 8.8, 7.038], [7.139, 5.932, 7.027], [4.587, 7.102, 6.871], [10.881, 3.353, 4.06], [5.809, 3.101, 0.48], [5.811, 2.575, 8.73], [6.449, 9.337, 1.204], [8.465, 3.694, 8.344], [2.03, 4.131, 4.834], [7.672, 0.884, 8.287], [11.536, 10.874, 0.682], [1.726, 1.676, 0.089], [5.387, 11.279, 8.771], [9.094, 5.098, 5.725], [1.196, 3.905, 2.021], [1.226, 1.617, 3.801], [7.519, 10.024, 10.319], [10.295, 0.384, 3.137], [5.361, 1.192, 6.243], [6.289, 7.599, 9.181]], "O": [[5.843, 9.852, 3.878], [11.558, 5.868, 5.2], [4.675, 5.018, 2.238], [4.505, 6.621, 0.207], [3.25, 3.178, 8.701], [3.597, 2.462, 1.986], [0.181, 0.599, 9.771], [9.013, 7.756, 9.427], [3.21, 3.955, 0.227], [4.699, 3.818, 6.566], [7.579, 9.682, 7.922], [9.83, 5.648, 3.175], [10.75, 1.167, 5.7], [2.765, 10.972, 5.413], [0.927, 9.706, 9.963], [1.392, 11.214, 7.669], [0.329, 9.816, 5.515], [5.148, 5.198, 8.761], [8.902, 7.92, 5.697], [8.169, 2.287, 1.64], [11.29, 6.481, 9.707], [1.521, 8.606, 0.746], [10.491, 1.448, 0.461], [8.784, 10.832, 1.095], [7.211, 3.278, 5.987], [9.38, 6.187, 0.033], [3.914, 10.049, 2.07], [6.574, 0.483, 0.303], [7.917, 2.438, 10.602], [5.352, 3.02, 4.179], [6.902, 6.106, 1.46], [2.981, 7.191, 9.086], [1.977, 6.059, 6.917], [2.41, 6.793, 4.403], [4.929, 7.602, 2.648], [10.525, 10.388, 8.164], [7.072, 6.498, 4.342], [10.574, 8.475, 11.431]], "Si": [[7.525, 2.48, 9.014], [7.301, 10.512, 0.404], [7.08, 10.939, 8.947], [5.305, 9.282, 2.453], [3.007, 7.351, 7.468], [8.015, 4.433, 6.902], [1.642, 5.687, 5.303], [5.86, 1.048, 7.83], [4.503, 3.675, 1.273], [10.11, 7.158, 10.549], [5.347, 6.452, 1.547], [10.117, 0.131, 1.5], [5.775, 6.573, 7.928], [10.346, 4.93, 4.541], [8.035, 6.568, 5.635], [1.099, 3.33, 3.658], [1.7, 10.123, 6.343], [11.084, 1.531, 4.139], [7.613, 8.603, 9.25], [0.34, 0.796, 11.417], [2.172, 2.884, 1.144], [5.681, 2.761, 5.714], [0.335, 10.768, 8.856], [4.673, 3.749, 8.216], [0.375, 9.37, 11.505], [7.127, 2.055, 0.464]], "Sr": [[4.126, 1.521, 10.518], [4.672, 5.78, 4.768]]}}, "run_times": ["melt and quench on the learned potential PET-MAD-S 1.6 (with VASP's single points, to correct its pressure), 6 runs (97 to 100 atoms): 5,127 to 6,934 s each on 4 vCPUs (AMD EPYC, Intel Xeon).", "r²SCAN+rVV10 relaxation in VASP, 6 runs (97 to 100 atoms): 915 to 1,745 s each on 16 vCPUs (AMD EPYC).", "r²SCAN response to a field in VASP, 4 runs (97 to 100 atoms): 1,067 to 2,643 s each on 16 vCPUs (AMD EPYC, Intel Xeon).", "r²SCAN+rVV10 force constants in VASP, 4 runs (97 to 100 atoms): 654 to 891 s each on 16 vCPUs (AMD EPYC).", "r²SCAN+rVV10 elastic constants in VASP, 6 runs (97 to 100 atoms): 788 to 1,415 s each on 16 vCPUs (AMD EPYC, Intel Xeon).", "HSE06 levels in VASP, 4 runs (97 to 100 atoms): 214 to 232 s each on 16 vCPUs (Intel Xeon).", "r²SCAN optical spectrum in VASP, 4 runs (97 to 100 atoms): 798 to 1,164 s each on 16 vCPUs (AMD EPYC)."]}